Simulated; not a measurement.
{"formula": "Pb2O3", "space_group": "P2_1/c", "property": "relaxed structure and ground state", "method": {"name": "r²SCAN+D4", "program": "dft", "in_general": "The crystal is relaxed with density functional theory in a plane-wave PAW code, using r²SCAN+D4, with spin. That is r²SCAN, a meta-GGA functional, with the D4 correction for dispersion forces. DFT starts from a learned potential's guess (PET-MAD or PET-OMat) where that lies near the starting structure, and from the starting structure too where the guess goes far. A few collinear magnetic orders are tried wherever a moment survives, and the relaxation keeps the starting symmetry unless such an order lowers it. All this is at 0 K, for perfectly ordered crystals, without zero-point energy, spin–orbit coupling or a Hubbard U. D4 adds an attraction between pairs of atoms, whose strength goes by their elements, their numbers of neighbours and their estimated charges, and a term for triples. For many elements the pairs' strength can change abruptly with the number of neighbours, which put steps of up to 40 meV per atom in the energies of their measured crystals as we scaled the cells. Such steps turned up with Be, Na, Mg, K, Ca, Cr, Mn, Fe, Co, Ni, Rb, Sr, Tc, Ru, Pd, In, Sn, Cs, Ba, Eu, Re, Os, Tl and Pb, though seldom with some of them. Smaller ones, of up to about 7 meV per atom, also turned up with some of the other elements, most often Mo and W.", "caveats": ["Spin–orbit coupling, which is left out, may narrow this gap. In our tests on 186 insulators with lead, pooled over methods from PBE and r²SCAN to hybrids and G₀W₀, it took 0.3 eV off the gap in the median, and up to 1.4."]}, "notes": ["The dispersion term of r²SCAN+D4 can change abruptly with an atom's number of neighbours. As we scaled measured crystals' cells, this put steps of up to 13 meV per atom in the energies of some with Pb. We didn't check this crystal or its elements' references for such a step. One could make its cell and energy wrong."], "values": {"volume_Å3_per_atom": 15.46, "density_g_per_cm3": 9.93, "formation_energy_eV_per_atom": -1.143, "band_gap_eV": 1.43, "least_direct_gap_eV": 1.54, "magnetic_order": "none"}, "structure": {"cell": {"a": 7.573, "b": 5.658, "c": 7.845, "beta": 113.1}, "sites": [["Pb", "4e", 0.0877, 0.2457, 0.117], ["Pb", "4e", 0.3887, 0.7413, 0.8527], ["O", "4e", 0.0645, 0.069, 0.3591], ["O", "4e", 0.1912, 0.59, 0.5507], ["O", "4e", 0.3687, 0.127, 0.7643]], "relaxed_in": "r²SCAN+D4", "starting_structure": "a calculated one from the Materials Project", "before_relaxation": {"space_group": "P2_1/c", "cell": {"a": 7.601, "b": 5.681, "c": 7.851, "beta": 112.93}, "sites": [["Pb", "4e", 0.0886, 0.2456, 0.1171], ["Pb", "4e", 0.3877, 0.7417, 0.8539], ["O", "4e", 0.0663, 0.0675, 0.3596], ["O", "4e", 0.1906, 0.5912, 0.5504], ["O", "4e", 0.3687, 0.1269, 0.7651]]}}, "notes_on_the_results": {"notes": ["Relaxed Pb₂O₃: space group P2_1/c, 20 atoms in the primitive cell, 15.46 Å³ per atom, 9.93 g/cm³", "Neighbours: Pb1 has 6 O at 2.11 to 2.22 Å [PbO₆ octahedron, angles 80 to 97°]. Pb2 has 5 O at 2.28 to 2.94 Å [1 more O at 3.03 Å]. O1 has 3 Pb (2 at 2.21 and 1 at 2.22 Å). O2 has 4 Pb (2 at 2.19, 1 at 2.41 and 1 at 2.72 Å). O3 has 4 Pb (3 at 2.11 to 2.44 and 1 at 2.94 Å). The shortest Pb–Pb distance is 3.31 Å.", "Formation energy: −1.143 eV per atom, from fcc Pb (space group Fm-3m) and O₂ molecules.", "Magnetism: no moments survive from a start with parallel spins.", "Band gap (r²SCAN+D4): 1.43 eV, indirect, from a point near k = (0, 0.22, 0) to the zone-boundary point k = (0.5, 0, 0). The least direct gap is 1.54 eV, at the zone-boundary point k = (0.5, 0, 0). Spin–orbit coupling, which is left out, may narrow this gap. In our tests on 186 insulators with lead, pooled over methods from PBE and r²SCAN to hybrids and G₀W₀, it took 0.3 eV off the gap in the median, and up to 1.4. Here k is in the reciprocal axes of the conventional cell."]}, "run_times": {"this_calculation": ["r²SCAN+D4 single point (20 atoms, 36 k-points, spin-polarised): 25 s on 4 vCPUs (AMD EPYC).", "r²SCAN+D4 single point (20 atoms, 120 k-points): 7 s on 16 vCPUs (AMD EPYC).", "r²SCAN+D4 relaxation (20 atoms, 36 k-points, 8 steps): 12 s on 16 vCPUs (Intel Xeon).", "r²SCAN+D4 single point with band energies, 2 runs (20 atoms, 36 k-points): 11 s (bands at 94 k-points) and 16 s (bands at 33 k-points) on 16 vCPUs.", "Together these used 14 vCPU-minutes."]}}